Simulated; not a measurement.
{"formula": "La3Mo4O16F", "space_group": "P-1", "property": "point defect", "of": {"defect": "N on O's site", "site": ["O", "2i", 0.1429, 0.9613, 0.9081]}, "method": {"name": "r²SCAN supercell at one k-point, searched from several starting structures in PBEsol, corrected for its size, and set against HSE06's band edges", "program": "VASP 6.6.1, with our DFT code for the band edges and the permittivity, and pydefect 0.10.1 for the correction", "known_error": "Twenty-four acceptors' levels were 0.26 eV from measured ones on average, and mostly too deep; formation energies were 0.5 eV off for Schottky and Frenkel pairs, nearly all in halides, and a like calculation of neutral oxygen vacancies was 0.8 eV off."}, "notes": ["Charges from +3 to −1 were calculated, in a supercell of 96 atoms whose images lie 9.4 Å apart. There, at one mean-value k-point, away from Γ, VASP relaxed 21 defect structures with PBEsol, and then, with r²SCAN, the best at each charge that the defect held. A relaxation stops, often at its first step in the second functional, once it is predicted to gain under 4 meV more in the first or 8 meV in the second, and that gain is counted. One that runs out of steps may have up to 50 meV left. The size correction (after Kumagai and Oba) uses a static permittivity of 11.8 to 14.1 by axis. Of three sites it is on the one that is lowest at a charge of −1, by 0.07 and 0.26 eV in PBEsol. Its other charges were started only there, and on another site its levels may differ. Of the 16 sites that O has, only three were calculated.", "Only the nearest neighbours are listed, so longer bonds may be left out.", "The remaining notes are on the crystal's structure and ground state.", "In a wide-gap oxide of Ti, V, Nb, Ta, Mo or W, the gap in r²SCAN is typically 0 to 15% below the measured edge of absorption, by our tests."], "caution": "Some of these results are doubtful; see the notes after them.", "structure": {"cell": {"a": 7.255, "b": 7.461, "c": 14.74, "alpha": 102.36, "beta": 101.33, "gamma": 100.24}, "sites": [["La", "2i", 0.1085, 0.1643, 0.2389], ["La", "2i", 0.2162, 0.7206, 0.3774], ["La", "2i", 0.2797, 0.6555, 0.1052], ["Mo", "2i", 0.1603, 0.4255, 0.8309], ["Mo", "2i", 0.2286, 0.2598, 0.4883], ["Mo", "2i", 0.3089, 0.0918, 0.015], ["Mo", "2i", 0.4003, 0.9246, 0.6715], ["O", "2i", 0.0291, 0.7859, 0.2139], ["O", "2i", 0.0697, 0.2275, 0.5616], ["O", "2i", 0.0915, 0.5448, 0.9321], ["O", "2i", 0.1249, 0.543, 0.7412], ["O", "2i", 0.1429, 0.9613, 0.9081], ["O", "2i", 0.164, 0.4168, 0.4186], ["O", "2i", 0.191, 0.9176, 0.7151], ["O", "2i", 0.2086, 0.0572, 0.3921], ["O", "2i", 0.24, 0.3051, 0.0436], ["O", "2i", 0.2631, 0.9957, 0.1141], ["O", "2i", 0.3346, 0.8928, 0.5466], ["O", "2i", 0.3951, 0.388, 0.8611], ["O", "2i", 0.4349, 0.8498, 0.2765], ["O", "2i", 0.4505, 0.8272, 0.0001], ["O", "2i", 0.4635, 0.3375, 0.5595], ["O", "2i", 0.4752, 0.2444, 0.3], ["F", "2i", 0.2317, 0.4854, 0.2309]], "relaxed_in": "r²SCAN", "starting_structure": "a calculated one from the Materials Project"}, "values": {"stable_charges": null, "transition_levels": null, "formation_energy_with_fermi_level_at_valence_band_top_eV": null, "formation_energy_with_fermi_level_in_mid_gap_eV": null}, "ground_state": {"method": "r²SCAN", "program": "our DFT code", "energy_above_hull_meV_per_atom": 8, "magnetic_order": "none"}, "notes_on_the_results": {"notes": ["The band edges are HSE06's, by our DFT code, 5.1 eV apart. Aligned by the mean electrostatic potential, HSE06's valence-band top lies 0.69 eV below r²SCAN's, and its conduction-band bottom 0.40 eV above r²SCAN's, whose gap is 4.00 eV with the supercell's settings. Unless it is said below, a deep level stays put while those edges move, so its depth changes by that edge's shift.", "The defect's levels aren't settled, since at a charge of +3 the whole cell rearranged. Started from the same rearrangement, the perfect supercell gains nothing that matters in PBEsol, so the rearrangement is the defect's own, and reaches too far for this cell.", "The study goes on without counting those runs of the defect, so none of the numbers below is settled. That leaves no calculated state at a charge of +3, though one there may be stable. It may lie far lower, so any formation energy below may be far too high, and any charge beyond those that were calculated is a guess. As the Fermi level rises through the gap, the defect's charge goes from +2 to +1, then −1. (+2/+1) lies 1.87 eV above the valence-band top and 3.22 eV below the conduction-band bottom. (+1/−1) lies 2.27 eV above the valence-band top and 2.82 eV below the conduction-band bottom. It takes more than one electron at once, but there the charge 0 lies 0.01 eV higher with its hole self-trapped (and its self-interaction taken out), so near that a negative U isn't shown. A missing state could only deepen the acceptor level.", "At a charge of −1, it has 1 Mo at 1.70 Å and 1 La at 2.41 Å, where O had 1 Mo at 1.75 Å and 1 La at 2.42 Å. At a charge of +1, it has 1 O at 1.43 Å, 1 Mo at 1.85 Å and 1 La at 2.51 Å, where O had 1 Mo at 1.75 Å and 1 La at 2.42 Å, and lies 0.7 Å off the site, and 2 O atoms have moved 0.8 to 0.9 Å towards the defect's site. At a charge of +2, with one unpaired electron and 83% of the atoms' spin on one N and one O, it has 1 O at 1.34 Å and 1 La at 2.53 Å, where O had 1 Mo at 1.75 Å and 1 La at 2.42 Å (of which 1 Mo is now 2.01 Å away), and lies 0.6 Å off the site, and 2 O atoms have moved 0.9 to 1.1 Å towards the defect's site.", "Formation energy, not settled: 3.21 eV with the Fermi level in mid-gap (−0.65 eV at the valence-band top and 0.66 eV at the conduction-band bottom), under the conditions of growth that favour the defect most, with chemical potentials, counted from the elements at 0 K, of −1.03 eV for N and −2.33 eV for O, in equilibrium with N₂ gas at 1000 K and 1 bar, solid La₂Mo₃O₁₂ from the Materials Project, solid MoO₂ from the Materials Project and solid La₆Mo₈O₃₃. Where the energy is below zero, the defect would form until it had moved the Fermi level. These energies put the crystal 8 meV per atom above its competing phases of other formulas, which is within the functional's error, so it is taken as level with them, which narrows the chemical potentials' range or fixes them.", "At a charge of 0 the defect can capture an electron from the conduction-band bottom, which frees 2.84 eV. Its luminescence isn't settled, since its levels aren't, so these numbers are only for information. The atoms then move, by 3.5 amu^½ Å in mass-weighted distance, and give 1.06 eV to phonons, so the emission peaks at 1.78 eV. Of that relaxation, 0.32 eV is the correction for the cell's size, mostly for the ions' polarisation beyond it. The motion and its forces are only those within the cell. By the forces that set off that motion, the phonons' mean energy is 62 meV, and so the Huang–Rhys factor is 17. That makes the band 0.61 eV wide at half its height in the cold, and 0.66 eV at 300 K. The two states' parabolas cross 0.75 eV up, which is the classical barrier to capture without light. Any error in HSE06's gap passes into these energies. This capture is at the level (0/−1), 2.25 eV above the valence-band top and 2.84 eV below the conduction-band bottom. That isn't among the levels above, since the state at a charge of 0 misses being stable by 0.01 eV where it comes nearest. In that state the hole traps itself. 47% of its orbital is on one N, with 26% on one O and 14% on one Mo nearby. The N's bond to Mo, of 1.70 Å, lengthens by 0.08 Å, and its bond to La, of 2.41 Å, lengthens by 0.14 Å. Farther out, three O at 2.90 to 2.96 Å move most, by 0.17 to 0.20 Å.", "At a charge of +3 and +1 at least one starting structure didn't settle, or rearranged the whole cell, and is left out.", "These further numbers aren't settled. A state at a charge of +3 isn't counted, since the whole cell rearranged. If it is counted, then by r²SCAN's own states, at +3, +2, +1, 0 and −1, without the trapped one, (+3/+2) lies 1.24 eV above the valence-band top."]}, "run_times": {"this_property": ["Our DFT code, r²SCAN single point (48 atoms, 18 k-points): 17 s on 16 vCPUs (AMD EPYC).", "Our DFT code, HSE06 single point with band energies (48 atoms, 8 k-points, bands at 5 k-points): 8.1 min on 32 vCPUs (AMD EPYC).", "Our DFT code, r²SCAN single point with band energies (48 atoms, 32 k-points, bands at 4 k-points): 11 s on 16 vCPUs (AMD EPYC).", "Our DFT code, r²SCAN DFPT Γ-point phonons, permittivity and Born charges with their ground state (48 atoms, 18 k-points, further k-points of its own for the field's response): 5.0 min on 16 vCPUs (AMD EPYC).", "pydefect, finite-size charge corrections, 30 runs: 2 to 5 s each on 4 vCPUs (AMD EPYC), summing to 87 s.", "Its runs, timed or not, include those on the perfect crystal, and any on an element, but not those behind its hull of competing phases."]}}